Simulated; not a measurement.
{"formula": "GaF3", "space_group": "R-3c", "property": "surface energy and band edges", "of": {"face": "(0 1 -1 2)", "termination": "half a plane of F, with F at 1.36 Å and Ga at 1.79 Å beneath it as cut"}, "method": {"name": "r²SCAN on a slab, with HSE06 for the band edges that are marked so", "program": "dft", "known_error": "In our tests on ten faces, ionisation energies were on average 0.4 eV off in HSE06 and 0.8 in r²SCAN, and up to 1.1 and 1.7 too low (MgO), and seven faces' affinities 0.3 and 0.4 eV off on average, and up to 0.9 and 1.2; the surface energy is untested."}, "notes": ["The band edges are the crystal's own, and leave out the face's states in the gap.", "The cut leaves half of one plane on each side, and a face that ends in a whole plane can have very different values.", "The cut breaks 7.8 Ga–F (1.89 Å) bonds per nm², for the two new faces together.", "The slab is bare and stoichiometric. A learned potential (PET-OMat) chose its cut and starting positions, from which r²SCAN relaxed it, with its middle held. A reconstruction may have been missed.", "The remaining notes are on the crystal's structure and ground state.", "The gap of a halide in r²SCAN is typically 25 to 35% too narrow, by our tests."], "caution": "Some of these results are doubtful; see the notes after them.", "values": {"surface_energy_J_per_m2": 0.84, "ionisation_energy_eV": 12.11, "electron_affinity_eV": 5.89, "ionisation_energy_hse06_eV": 13.32, "electron_affinity_hse06_eV": 5.57, "gap_at_face_eV": 4.26, "filled_surface_states_above_valence_top_eV": 1.96, "tensile_surface_stress_averaged_over_directions_N_per_m": 0.3, "outer_atoms_move_out_from_slab_middle_A": {"F": 0.0}}, "structure": {"cell": {"a": 4.936, "c": 13.1}, "sites": [["Ga", "6b", 0, 0, 0], ["F", "18e", 0.3805, 0, 0.25]], "relaxed_in": "r²SCAN", "starting_structure": "a measured one from the Crystallography Open Database", "slab": {"atoms": 40, "thickness_A": 17.9, "surface_cell": {"a": 4.94, "b": 5.21, "gamma": 90.0}}}, "ground_state": {"method": "r²SCAN", "program": "dft", "energy_above_hull_meV_per_atom": 0, "magnetic_order": "none"}, "notes_on_the_results": {"notes": ["The gap is wider than any in our tests, so the band edges may be off by more than in those."]}, "run_times": {"this_property": ["The learned potential PET-OMat, first guess at the structure, which DFT may not use (8 atoms): 9 s on 4 vCPUs (Intel Xeon).", "The learned potential PET-OMat, screening and relaxations of candidate slabs, 3 runs (at most 128 atoms): from 60 s (1 face) to 10 min (13 faces) on 16 vCPUs, summing to 12 min.", "r²SCAN relaxation in a fixed cell, 8 runs (cell with vacuum): from 10 s (24 atoms, 16 k-points, 5 steps) to 69 s (64 atoms, 12 k-points, 7 steps) on 16 vCPUs (AMD EPYC), summing to 4.1 min.", "r²SCAN single point, 9 runs: from 4 s (8 atoms, 150 k-points) to 20 s (40 atoms, 12 k-points, cell with vacuum) on 4 vCPUs (AMD EPYC), summing to 86 s.", "r²SCAN single point, 6 runs (cell with vacuum): from 8 s (24 atoms, 20 k-points) to 26 s (64 atoms, 12 k-points) on 16 vCPUs (AMD EPYC), summing to 99 s.", "r²SCAN single point with band energies, 4 runs (cell with vacuum): from 26 s (48 atoms, 15 k-points, bands at 22 k-points) to 60 s (64 atoms, 12 k-points, bands at 29 k-points) on 16 vCPUs (AMD EPYC), summing to 2.6 min.", "r²SCAN single point with band energies, 2 runs (8 atoms, bands at 1 k-point): 4 s (4×4×4 k-mesh) and 4 s (108 k-points) on 4 vCPUs (AMD EPYC).", "HSE06 single point with band energies (8 atoms, 4×4×4 k-mesh, bands at 2 k-points): 12 s on 16 vCPUs (AMD EPYC).", "HSE06 single point, 4 runs (cell with vacuum): from 2.2 min (24 atoms, 9 k-points) to 3.6 min (40 atoms, 6 k-points) on 16 vCPUs (AMD EPYC), summing to 12 min.", "Together these used 8.9 vCPU-hours.", "These runs were for 4 cuts of its faces together."]}}